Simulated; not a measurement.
{"formula": "Cs2IF", "space_group": "P4/nmm", "property": "relaxed structure and formation energy", "method": {"name": "r²SCAN+rVV10", "program": "dft"}, "notes": ["A learned potential took the relaxation's first steps, and DFT finished it. No distortion of lower symmetry was looked for, except any that an order of spins or orbitals brings, so the crystal may be unstable against one.", "The values with spin–orbit coupling rest on a further run, with no atom moved. All the others leave it out.", "The hull is built from a list of measured and predicted phases of these elements, in the same method. Most of those were relaxed by a learned potential and then loosely by DFT, which in a few left the potential's cell as it was.", "A label such as Cs1 counts that element's sites, in the structure's order.", "The formation energy is relative to bcc Cs, solid I₂ and F₂ molecules.", "Our list of phases has no other structure of this formula, so none was compared.", "The gap of a halide in r²SCAN+rVV10 is typically 25 to 35% too narrow, by our tests.", "With spin–orbit coupling a gap in r²SCAN+rVV10 is usually too narrow, so it needn't be nearer the real one than the gap without."], "structure": {"origin_choice": 2, "cell": {"a": 5.487, "c": 10.773}, "sites": [["Cs", "2a", 0.75, 0.25, 0], ["Cs", "2c", 0.25, 0.25, 0.3421], ["I", "2c", 0.25, 0.25, 0.7067], ["F", "2c", 0.25, 0.25, 0.0894]], "relaxed_in": "r²SCAN+rVV10", "before_relaxation": {"source": "a calculated one from the Alexandria database", "space_group": "P4/nmm", "origin_choice": 2, "cell": {"a": 5.635, "c": 11.152}, "sites": [["Cs", "2a", 0.75, 0.25, 0], ["Cs", "2c", 0.25, 0.25, 0.3371], ["I", "2c", 0.25, 0.25, 0.6963], ["F", "2c", 0.25, 0.25, 0.0861]]}}, "values": {"formation_energy_eV_per_atom": -2.348, "energy_above_hull_meV_per_atom": 13, "cohesive_energy_eV_per_atom": 3.32, "band_gap_eV": 4.6, "gap_is_direct": true, "least_direct_gap_eV": 4.6, "density_g_per_cm3": 4.22, "volume_Å3_per_atom": 40.55, "magnetic_order": "none", "formation_energy_with_spin_orbit_eV_per_atom": -2.342, "band_gap_with_spin_orbit_eV": 4.29, "least_direct_gap_with_spin_orbit_eV": 4.29, "dimensions_of_bonding": 3, "is_polar": false, "nearest_neighbours_Å": {"Cs–F": 2.72, "Cs–I": 3.92}, "neighbours": {"Cs1": "4 F at 2.91 Å, 4 Cs at 3.88 Å and 4 I at 4.18 Å [CsF₄I₄ triangular dodecahedron]", "Cs2": "1 F at 2.72 Å and 5 I (4 at 3.92 and 1 at 3.93 Å) [CsFI₅ octahedron, angles 82 to 98°]", "I": "9 Cs (4 at 3.92, 1 at 3.93 and 4 at 4.18 Å)", "F": "5 Cs (1 at 2.72 and 4 at 2.91 Å)"}, "lowest_mixture_of_other_formulas": [{"formula": "CsF", "space_group": "Fm-3m", "share_of_atoms": 0.5, "formation_energy_eV_per_atom": -2.919, "structure_is_from": "the Materials Project"}, {"formula": "CsI", "space_group": "Pm-3m", "share_of_atoms": 0.5, "formation_energy_eV_per_atom": -1.802, "structure_is_from": "the Materials Project"}], "energy_above_that_mixture_meV_per_atom": 13}, "notes_on_the_results": {"notes": ["The relaxed crystal is itself among the listed phases, one from Alexandria.", "No moments survive from a start with parallel spins.", "The band gap is direct, at Γ."], "on_the_method": {"known_error": "On compounds with a large volume per atom in our tests, it missed measured formation enthalpies by 0.06 eV per atom and volumes by 1.7% on average. Its competing phases and elements may have used any of our builds. Put on one zero, their energies agreed within 0.13 meV per atom in nine of ten, but about one magnetic run in fifty ended in another state."}}, "run_times": {"relaxation_and_ground_state": ["The learned potential PET-MAD, first guess at the structure, which DFT may not use (8 atoms): 12 s on 4 vCPUs (AMD EPYC).", "r²SCAN+rVV10 single point, 2 runs (8 atoms): 8 s (18 k-points) and 17 s (36 k-points, spin-polarised) on 4 vCPUs (Intel Xeon).", "r²SCAN+rVV10 relaxation (8 atoms, 36 k-points, 6 steps): 21 s on 4 vCPUs (Intel Xeon).", "r²SCAN+rVV10 relaxation (8 atoms, 128 k-points, 2 steps): 12 s on 16 vCPUs (Intel Xeon).", "r²SCAN+rVV10 single point with band energies, 2 runs (8 atoms, 36 k-points): 9 s (bands at 3 k-points) and 20 s (bands at 43 k-points) on 4 vCPUs (Intel Xeon).", "r²SCAN+rVV10+SOC single point with band energies, 2 runs (8 atoms, 18 k-points): 6 s (with a search for the band edges over many further k-points) and 9 s (bands at 8 k-points) on 16 vCPUs.", "Together these used 13 vCPU-minutes."]}}